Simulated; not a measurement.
{"formula": "UO3", "space_group": "P2_1", "property": "relaxed structure and ground state", "method": {"name": "LDA", "program": "dft", "in_general": "The crystal is relaxed with density functional theory in a plane-wave PAW code, using LDA, the local density approximation, with spin. DFT starts from a learned potential's guess (PET-MAD or PET-OMat) where that lies near the starting structure, and from the starting structure too where the guess goes far. A few collinear magnetic orders are tried wherever a moment survives, and the relaxation keeps the starting symmetry unless such an order lowers it. All this is at 0 K, for perfectly ordered crystals, without zero-point energy, spin–orbit coupling, a Hubbard U or long-range dispersion forces.", "caveats": ["Its PAW files were made for PBE, and in tests two programs' LDA formation energies typically differed by 0.01 eV per atom, and by 0.02 in oxides."]}, "notes": ["Uranium has no stable isotope, so this crystal is radioactive."], "caution": "Some of these results are doubtful; see the notes after them.", "structure": {"cell": {"a": 3.979, "b": 14.067, "c": 9.947, "beta": 99.18}, "sites": [["U", "2a", -0.0197, 0, -0.0231], ["U", "2a", 0.1552, 0.2546, 0.329], ["U", "2a", 0.1567, 0.2565, 0.7904], ["U", "2a", 0.3401, 0.5291, 0.6768], ["U", "2a", 0.3205, 0.9827, 0.6624], ["O", "2a", -0.0043, 0.3863, 0.9312], ["O", "2a", -0.0318, 0.1184, 0.8982], ["O", "2a", 0.1149, 0.4309, 0.2438], ["O", "2a", 0.0918, 0.2379, 0.15], ["O", "2a", 0.1702, 0.0638, 0.352], ["O", "2a", 0.2513, 0.757, 0.3144], ["O", "2a", 0.2071, 0.2572, 0.5099], ["O", "2a", 0.2511, 0.5065, 0.4679], ["O", "2a", 0.2799, 0.3926, 0.7024], ["O", "2a", 0.3429, 0.6742, 0.6692], ["O", "2a", 0.3017, 0.1127, 0.6855], ["O", "2a", 0.3313, 0.8489, 0.6313], ["O", "2a", 0.4411, 0.5374, 0.8836], ["O", "2a", 0.4772, 0.7526, 0.082], ["O", "2a", 0.4396, 0.984, 0.8805]], "relaxed_in": "LDA", "starting_structure": "a calculated one from the Materials Project", "before_relaxation": {"space_group": "P2_1", "cell": {"a": 4.075, "b": 14.51, "c": 10.486, "beta": 97.48}, "sites": [["U", "2a", 0.0026, 0, 0.0014], ["U", "2a", 0.1602, 0.2358, 0.343], ["U", "2a", 0.2017, 0.252, 0.8015], ["U", "2a", 0.3447, 0.516, 0.6656], ["U", "2a", 0.3854, 0.9759, 0.6992], ["O", "2a", 0.0043, 0.3843, 0.9243], ["O", "2a", 0.0177, 0.1187, 0.939], ["O", "2a", 0.0927, 0.455, 0.2278], ["O", "2a", 0.0971, 0.2404, 0.1706], ["O", "2a", 0.1527, 0.0534, 0.3279], ["O", "2a", 0.1982, 0.7441, 0.2976], ["O", "2a", 0.2248, 0.2359, 0.516], ["O", "2a", 0.2964, 0.496, 0.472], ["O", "2a", 0.3094, 0.3791, 0.7009], ["O", "2a", 0.3385, 0.6628, 0.6505], ["O", "2a", 0.3519, 0.1046, 0.7177], ["O", "2a", 0.3561, 0.8448, 0.6577], ["O", "2a", 0.4229, 0.5304, 0.8604], ["O", "2a", 0.4525, 0.7546, 0.0733], ["O", "2a", 0.4613, 0.9755, 0.9102]]}}, "values": {"volume_Å3_per_atom": 13.74, "density_g_per_cm3": 8.64, "formation_energy_eV_per_atom": -3.16, "band_gap_eV": 1.7, "least_direct_gap_eV": 1.76, "magnetic_order": "none"}, "notes_on_the_results": {"notes": ["Relaxed UO₃: space group P2_1, 40 atoms in the primitive cell, 13.74 Å³ per atom, 8.64 g/cm³", "Neighbours: U1 and U5 have 7 O (2 at 1.84 to 1.91 and 5 at 2.15 to 2.55 Å, the nearest two 175 to 178° apart) [more O from 3.26 Å]. U2 has 8 O (2 at 1.77 to 1.78 and 6 at 2.28 to 2.69 Å, the nearest two 173° apart). U3 has 8 O (2 at 1.77 to 1.78 and 6 at 2.19 to 2.83 Å, the nearest two 170° apart) [1 more O at 3.00 Å]. U4 has 6 O at 1.96 to 2.08 Å [UO₆ octahedron, angles 75 to 113°]. O1, O2, O9 and O11 have 2 U (1 at 1.84 to 1.96 and 1 at 2.19 to 2.45 Å) (156 to 162° apart). O3 has 4 U at 2.22 to 2.62 Å. O4 and O14 have 1 U at 1.77 Å. O5 has 3 U (1 at 2.06, 1 at 2.07 and 1 at 2.69 Å, the nearest two 148° apart). O6 has 2 U at 1.78 and 2.72 Å (123° apart). O7 has 2 U at 1.78 and 2.83 Å (169° apart). O8 has 3 U (1 at 2.08, 1 at 2.32 and 1 at 2.45 Å). O10 and O15 have 3 U at 2.04 to 2.29 Å. O12 has 3 U (1 at 1.91, 1 at 2.42 and 1 at 2.43 Å). O13 has 3 U (1 at 2.04, 1 at 2.40 and 1 at 2.55 Å). The shortest U–U distance is 3.61 Å.", "DFT ends in this structure from the starting structure. From a learned potential's guess it ends with 36 of the 40 atoms over 0.15 Å from their places here, by up to 0.99 Å for O, in a cell that is strained by up to 8%. That is 10 meV lower for all 40 atoms together, though on another k-mesh.", "Formation energy: −3.160 eV per atom, from α-U (space group Cmcm) and O₂ molecules.", "Magnetism: no moments survive from a start with parallel spins.", "Band gap (LDA): 1.70 eV, indirect, from a point near k = (0.09, 0, −0.03) to a point near k = (0.25, 0, −0.56). The least direct gap is 1.76 eV, at a point near k = (0.19, 0.05, −0.11). Spin–orbit coupling, which is left out, may narrow this gap, as it does those of UO₃'s forms by 0.4 to 1.0 eV (Wei et al., 2025). Here k is in the reciprocal axes of the conventional cell."]}, "run_times": {"this_calculation": ["The learned potential PET-OMat, first guess at the structure, which DFT may not use (40 atoms): 12 s on 4 vCPUs (Intel Xeon).", "LDA single point, 3 runs (40 atoms): from 28 s (80 k-points) to 67 s (20 k-points, spin-polarised) on 16 vCPUs (AMD EPYC), summing to 2.7 min.", "LDA relaxation, 6 runs (40 atoms): from 25 s (12 k-points, 2 steps) to 7.5 min (20 k-points, 17 steps) on 16 vCPUs, summing to 16 min.", "LDA single point with band energies, 3 runs (40 atoms, 20 k-points): from 22 s (bands at 15 k-points) to 57 s (bands at 55 k-points) on 16 vCPUs (AMD EPYC), summing to 2.0 min.", "Together these used 5.4 vCPU-hours."]}}